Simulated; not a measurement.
{"formula": "Ni(SCN)2", "space_group": "C2/m", "property": "one free layer's structure and bands, and the energy to peel it off the crystal", "method": {"name": "r²SCAN+rVV10, with HSE06 for the gap that is marked so", "program": "dft", "known_error": "Layers with moments or a Hubbard U are all but untested against measurement, and in our tests of r²SCAN+rVV10 on others its exfoliation energies lay within the wide scatter of measurements for three crystals and 35% under the one measurement for a fourth, the gaps of 11 monolayers were on average a fifth narrower than tunnelling spectra give on a substrate (which itself narrows them), and the ionisation energies of three dichalcogenides were within 0.15 eV of the usual values on a substrate, so that with the narrow gaps their affinities came out 0.4 to 0.6 eV too large, while wide-gap BN's ionisation energy was 1.5 eV too small. Those tests were all without HSE06."}, "notes": ["Here k is in the reciprocal vectors of the layer's cell.", "The layer's values leave out spin–orbit coupling.", "The free layer keeps the order of spins that it has within the crystal, though the crystal as a whole is antiferromagnetic, and no other was tried.", "The shortest contact between the crystal's layers is C–S.", "The layer was relaxed with about 14 Å of vacuum between its images, keeping its symmetry, and wasn't tested for distortions or unstable vibrations. Its cell is converged to about 0.3% by its stress, with any steps made between relaxations in fixed cells.", "The space group and the ground state are the bulk crystal's, as are the sizes of the errors in the later notes, though their warnings about the method hold for the layer too.", "The remaining notes are on the crystal's structure and ground state.", "Without a U, the gap in r²SCAN+rVV10 of a compound with moments on an open d shell can be several times too narrow.", "r²SCAN+rVV10 can choose the wrong magnetic order, or give one to a crystal that really has none."], "caution": "Some of these results are doubtful; see the notes after them.", "structure": {"free_layer": {"layer_group_in_its_standard_setting": "c2/m11", "cell": {"a": 3.597, "b": 5.509, "gamma": 109.06}, "columns": ["element", "x", "y", "height_Å", "moment_within_its_sphere_μB"], "atoms": [["Ni", 0.0, 0.0, 0.0, 1.46], ["C", 0.2705, 0.541, -1.246, -0.01], ["C", 0.7295, 0.459, 1.246, -0.01], ["N", 0.1613, 0.3226, -0.993, 0.05], ["N", 0.8387, 0.6774, 0.993, 0.05], ["S", 0.4255, 0.8509, -1.551, 0.06], ["S", 0.5745, 0.149, 1.551, 0.06]], "relaxed_in": "r²SCAN+rVV10"}, "bulk_crystal": {"cell": {"a": 10.399, "b": 3.607, "c": 6.087, "beta": 106.73}, "sites": [["Ni", "2a", 0, 0, 0], ["C", "4i", 0.2347, 0, 0.7869], ["N", "4i", 0.1327, 0, 0.8304], ["S", "4i", 0.3812, 0, 0.7349]], "relaxed_in": "r²SCAN+rVV10", "starting_structure": "a measured one from the Crystallography Open Database"}}, "values": {"exfoliation_energy_meV_per_Å2": 15.3, "exfoliation_energy_meV_per_atom": 41, "layer_band_gap_eV": 1.47, "layer_gap_is_direct": false, "layer_least_direct_gap_within_one_spin_eV": 2.15, "layer_valence_top_at": "k = (0, 0.5)", "layer_conduction_bottom_at": "a point near k = (0.22, 0.18)", "layer_band_gap_hse06_eV": 2.93, "layer_ionisation_energy_eV": 6.03, "layer_electron_affinity_eV": 4.56, "layer_magnetic_order": "ferromagnetic", "layer_net_moment_μB_per_formula_unit": 2.0, "layer_thickness_between_outermost_nuclei_Å": 3.1, "layer_strain_when_freed_percent": {"least": -0.3, "greatest": 0.1}, "layer_spacing_in_the_crystal_Å": 5.83, "shortest_contact_between_layers_Å": 3.55}, "ground_state": {"method": "r²SCAN+rVV10", "program": "dft", "energy_above_hull_meV_per_atom": 313, "magnetic_order": "antiferromagnetic"}, "notes_on_the_results": {"notes": ["The edges of the layer's gap belong to opposite spins.", "Where the edges lie is less sure than the gap, since other valleys may come close.", "In HSE06, by the DFT code, at the same positions and without spin–orbit coupling, the layer's gap is 2.93 eV. The crystal's gap in HSE06 is 2.95 eV."]}, "run_times": {"this_property": ["r²SCAN+rVV10 single point, 8 runs (14 atoms, 84 k-points, spin-polarised): 8 to 16 s each on 16 vCPUs (AMD EPYC), summing to 1.8 min.", "r²SCAN+rVV10 single point, 2 runs (7 atoms, 28 k-points, spin-polarised, cell with vacuum): 14 to 15 s each on 4 vCPUs (AMD EPYC).", "r²SCAN+rVV10 relaxation in a fixed cell, 4 runs (7 atoms, 28 k-points, spin-polarised, cell with vacuum): from 6 s (4 steps) to 12 s (5 steps) on 16 vCPUs (AMD EPYC), summing to 38 s.", "r²SCAN+rVV10 single point with band energies, 2 runs (7 atoms, 28 k-points, spin-polarised, cell with vacuum): 12 s (bands at 49 k-points) and 13 s (bands at 56 k-points) on 16 vCPUs (AMD EPYC).", "r²SCAN+rVV10 single point with band energies (7 atoms, 28 k-points, bands at 17 k-points, spin-polarised, cell with vacuum): 20 s on 4 vCPUs (AMD EPYC).", "HSE06 single point with band energies, 2 runs (spin-polarised): 26 s (14 atoms, 36 k-points, bands at 7 k-points) and 27 s (7 atoms, 20 k-points, bands at 3 k-points) on 16 vCPUs (AMD EPYC).", "Together these used 62 vCPU-minutes."]}}